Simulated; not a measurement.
{"formula": "RbTlCuCl4", "space_group": "P2_1/m", "property": "altermagnetism and spin splitting", "method": {"name": "r²SCAN+U+rVV10 (U = 3 eV on Cu)", "program": "dft", "known_error": "Its classing of a given order agreed with a second analysis for all 137 antiferromagnets in our tests, so it is as sure as the calculated order and structure."}, "notes": ["These values belong to the calculated collinear order, which may well not be the real one, and another order would have others.", "The values leave out spin–orbit coupling.", "The remaining notes are on the crystal's structure and ground state.", "In our tests on five chlorides and bromides, the gap in r²SCAN with a U was up to 1.5 eV too narrow.", "r²SCAN+U+rVV10 can choose the wrong magnetic order, or give one to a crystal that really has none.", "Where Cu is beyond divalent, the gap and the moments can be false: r²SCAN with a U gave both to LaCuO₃, whose films are paramagnetic metals (Wang et al., arXiv:2504.07369, 2025)."], "caution": "The crystal's structure or ground state is in some doubt; see the notes after the results.", "values": {"is_altermagnet": false, "largest_spin_moment_within_a_sphere_μB": 0.59}, "structure": {"cell": {"a": 6.526, "b": 7.138, "c": 9.162, "beta": 111.6}, "sites": [["Rb", "2e", 0.2026, 0.25, 0.0496], ["Tl", "2e", 0.2819, 0.25, 0.5732], ["Cu", "2e", 0.7783, 0.25, 0.2105], ["Cl", "2e", 0.619, 0.25, 0.385], ["Cl", "2e", 0.6532, 0.25, 0.9482], ["Cl", "4f", 0.0096, 0.0103, 0.7265]], "relaxed_in": "r²SCAN+U+rVV10 (U = 3 eV on Cu)", "starting_structure": "a calculated one from the Alexandria database"}, "ground_state": {"method": "r²SCAN+U+rVV10", "program": "dft", "energy_above_hull_meV_per_atom": 54, "magnetic_order": "antiferromagnetic", "kind_of_order_is_decided_in_this_method": false}, "notes_on_the_results": {"notes": ["In the calculated order, spins are opposed in all of the Cu–Cu pairs at 5.52 Å and in all at 6.16 Å. The real crystal's pattern can be another.", "It isn't an altermagnet, since a translation takes one spin's atoms to the other's, which makes the two spins' bands the same at every k-point. None of the orders that were searched is one.", "The remaining notes are on the crystal's structure and ground state.", "The magnetic order is undecided, since the lowest states are too close to rank with confidence.", "The gap depends on the order: in r²SCAN+U+rVV10 and on the same k-points, another state, with a net moment of 1.0 μB per formula unit, has a gap that is 0.11 eV narrower."]}}